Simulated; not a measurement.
{"fragment": "CH3C(CH2)CH2", "formula": "C4H7", "face": "NiAl(100)", "about": "Part of a network of reactions for the thermal atomic layer deposition of NiAl on itself. The slab was cut from the crystal at rev-vdW-DF2's lattice (a = 2.881 Å), and is 8.6 Å thick, with its lowest 57% of atoms held and Al outermost. In rev-vdW-DF2 its surface energy is 26% above that of the lowest face that was tried, (110), at chemical potentials midway between those of the film's equilibria with its two neighbouring solids. In rev-vdW-DF2's tests of this slab with Cl, CO and an adatom, a finer k-mesh than the energies' moved an energy of adsorption by up to 0.02 eV (1.4%), a wider cell (where the site was the same) by 0.007 eV (0.4%), and more held layers by 0.03 eV (1.9%), where the percentages are of those energies' mean size.", "method": "Plane-wave PAW DFT. rev-vdW-DF2 made the structures and vibrations, from starts that learned potentials proposed, and r²SCAN+rVV10, optB88-vdW and RPBE are single points on those structures. optB88-vdW is close kin to rev-vdW-DF2, so their agreement shows little, and RPBE has no dispersion, so it binds large fragments too weakly. A star marks what is adsorbed. Each fragment is alone in its cell on a clean face, where a film that grows is crowded and rough. Energies are electronic, with no zero-point energy unless they say so. The slab is Al48Ni36, with its lowest 48 atoms held, in a cell of 1.00 nm² by 25 Å, with a dipole correction. Its k-mesh is 2×2 shifted for structures and 3×3 shifted for energies, which are extrapolated from a Gaussian smearing of 0.2 eV. Each energy had a search for lower electronic states. rev-vdW-DF2's also tested for a magnet, and the other methods have spin only where it found one. Free molecules and solids were relaxed in rev-vdW-DF2 too, in cells and meshes of their own, and each method has one cutoff for them and the slab. Atoms count as bonded within 1.22 times the sum of their covalent radii plus 0.1 Å, and hollows of different stacking aren't told apart. Wavenumbers are with the slab held still, so by the reduced mass the stretch of a bond to one of its atoms is too low, by up to about half where that atom is much the lighter.", "search": "The learned potential PET-MAD relaxed 112 starts, which were made by docking it at random sites. It then tried 64 changes to the lowest. Another learned potential relaxed 144 more starts. DFT relaxed 3 of the proposed structures.", "known_errors": ["Against 9 binding energies of H, O and small molecules on Ru, Rh and Ir, derived from measurements, the mean absolute error was 0.33 eV (29% of the mean size) in rev-vdW-DF2, 0.49 (43%) in r²SCAN+rVV10, 0.33 (29%) in optB88-vdW and 0.29 (25%) in RPBE. In rev-vdW-DF2, all of them were too strong. RPBE's error is mostly that of NH₃ and two alkanes, which it binds too weakly or not at all. In rev-vdW-DF2, 7 differences between them of over 0.2 eV (0.61 on average) were 25% off, and 100% had the right sign. So rev-vdW-DF2 missed our pass mark (0.2 eV and 25%, with differences under 50% off and 85% right in sign). Trends between faces are barely tested. No measured case had a halogen, a precursor or a large ligand, or was on Mo or a compound.", "A random 75 early fragments were searched again, about three times as hard and from another seed. In rev-vdW-DF2 that found a state over 0.1 eV lower (3% of a mean formation energy) in 6 of them, by at most 0.8 eV. The larger ones among them had had about 50 to 65 starts on PET-MAD, where later ones have 112."], "formation_energy_eV": {"reaction": "4 CH4(g) → CH3C(CH2)CH2* + 4.5 H2(g)", "rev-vdW-DF2": 1.84, "r²SCAN+rVV10": 2.21, "optB88-vdW": 1.72, "RPBE": 3.14, "range": "1.42 eV, 64% of their mean size (0.49 eV without RPBE)", "signs": "agree"}, "in_rev-vdW-DF2": {"bonded": "C to 1 Al (×3)", "bonds_to_the_slab_Å": {"C1–Al(s)": [2.02], "C4–Al(s)": [2.05], "C5–Al(s)": [2.03]}, "own_bonds_Å": {"C1–C4": 1.55, "C4–C5": 1.55, "C4–C8": 1.53}, "bader_charge_e": -1.97, "bader_charges_e": {"C1": -0.66, "C4": -0.53, "C5": -0.66, "C8": 0.03}, "work_function_eV": {"clean": 4.22, "with_it": 4.35}, "largest_move_of_a_slab_atom_Å": 0.18, "poses_and_their_eV_above_it_on_the_structures_mesh": [["C to 1 Al (×3)", 0.0], ["C to 1 Al (×2)", 0.12]], "structure_Å": "C1 0.00 0.00 2.02; H2 -0.72 0.69 2.49; H3 0.92 0.04 2.64; C4 -0.60 -1.43 1.99; C5 0.49 -2.53 2.02; H6 0.07 -3.44 2.49; H7 1.35 -2.22 2.65; C8 -1.61 -1.62 3.13; H9 -2.41 -0.87 3.10; H10 -1.10 -1.52 4.11; H11 -2.07 -2.62 3.10; Al(s) 0.25 0.73 0.15; Al(s) -1.42 -1.59 0.11; Al(s) 1.01 -3.10 0.15"}, "run_times": ["a search for a fragment's poses with the learned potential PET-MAD (95 atoms): 434 s on 16 vCPUs (AMD EPYC).", "relaxations with a learned potential, and not DFT (95 atoms): 12 s on one shared H100.", "rev-vdW-DF2 relaxation of a slab, 4 runs (84 to 95 atoms): 53 to 202 s each on 16 vCPUs (AMD EPYC, Intel Xeon).", "rev-vdW-DF2 single point on a slab, with a search for lower electronic states, 3 runs (84 to 95 atoms): 25 to 516 s each on 16 vCPUs (AMD EPYC, Intel Xeon).", "r²SCAN+rVV10 single point on a slab, with a search for lower electronic states, 2 runs (84 to 95 atoms): 125 to 214 s each on 16 vCPUs (AMD EPYC, Intel Xeon).", "optB88-vdW single point on a slab, with a search for lower electronic states, 2 runs (84 to 95 atoms): 37 to 60 s each on 16 vCPUs (AMD EPYC, Intel Xeon).", "RPBE single point on a slab, with a search for lower electronic states, 2 runs (84 to 95 atoms): 32 to 58 s each on 16 vCPUs (AMD EPYC, Intel Xeon).", "rev-vdW-DF2 force constants of an adsorbate by finite differences in the DFT code, 2 runs (95 atoms): 848 to 884 s each on 16 vCPUs (Intel Xeon)."]}